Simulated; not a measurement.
{"material": "amorphous SiO₂/largely crystalline HfO₂ with an oxide layer of 75% Zr and 25% Nb", "family": "dipole layers between amorphous silica and largely crystalline hafnia", "design": {"dopant": "Nb", "codopant": "Zr", "share": 75}, "added_cations_1e14_per_cm2": {"Nb": 1.81, "Zr": 5.44}, "method": "Learned potentials made this structure. NEP89 quenched the two films, and PET-MAD relaxed them, and then, with every mass set to 25 u, melted the middle of the stack at 5000 K, held it at 3200 K for 4.5 ps, cooled it to 1400 K in 9 ps and then to 100 K, and relaxed it. r²SCAN at 500 eV (PAW, Γ point, dipole correction) then relaxed it for up to 12 steps, towards 0.12 eV/Å. Atoms tagged 0 stayed where the potentials put them, and those tagged 2 moved as one body. The undoped stacks' and crystalline oxides' values were calculated beforehand in the DFT code, with the same PAW files. A threshold shift is the vacuum step of a blank, which is the same stack with a layer of HfO₂, less this stack's.", "check_against_measurements": "This method missed its check: for six elements, differences between mean shifts were 0.32 V off, where 0.25 was allowed and predicting no change gives 0.44. That supports a large change's direction, and not its size. The other quantities are unchecked. No measured shift was compared for Nb. No measured shift was compared for Zr.", "limits": "There is no silicon channel, gate metal or fixed charge, and the layer was put at the interface by hand. The potentials have no explicit long-range electrostatics. PET-MAD's energies favour large dipoles more than r²SCAN's do, so it probably exaggerates differences between layers. The slab's free faces can set its gap. The melt's height is fixed by an assumed volume for each oxide, which the added thickness mostly repeats.", "note": "This is one small glass. Its step scatters from glass to glass by 0.6 to 1.2 V, depending on the layer, so only the mean of many is a prediction. A state's shares are as the DFT code divides it among the atoms, and another division would give other shares.", "zero_of_the_shifts": "The blank only adds HfO₂ to HfO₂, which should shift nothing, yet its vacuum step lies 0.26 ± 0.05 V from that of the stack with no layer, for an unknown cause. So the zero of these shifts is unsure by about that much, and those from the blank were mostly more negative than the measured ones. This layer's mean shift is negative from the blank and positive from the stack with no layer, so the calculation doesn't show which way it moves a threshold.", "threshold_shift_of_all_cells_V": {"mean": -0.087, "standard_error": 0.065, "cells": 128, "mean_from_the_stack_with_no_layer": 0.178}, "r2SCAN": {"vacuum_step_hafnia_less_silica_eV": -1.194, "slab_gap_eV": 3.54, "highest_filled_state_shares": {"Si": 0.0, "O": 0.94, "Hf": 0.04, "Nb": 0.01, "Zr": 0.01}, "lowest_empty_state_shares": {"Si": 0.0, "O": 0.32, "Hf": 0.02, "Nb": 0.52, "Zr": 0.14}, "threshold_shift_V": -0.334, "largest_force_left_eV_per_angstrom": 0.105, "dopants": {"Nb": {"effective_coordination_number": 4.22, "oxygen_bond_angstrom": 1.895, "share_of_its_oxygens_on_Si": 0.22, "share_of_its_oxygens_on_Hf": 0.44}, "Zr": {"effective_coordination_number": 5.09, "oxygen_bond_angstrom": 2.061, "share_of_its_oxygens_on_Si": 0.33, "share_of_its_oxygens_on_Hf": 0.52}}, "Si_O_Si_bridges": 42, "oxygens_on_one_Si": 12, "O_O_bonds": 0}, "structure_from_the_learned_potentials": {"cell_angstrom": [10.5, 10.5, 29.0], "elements": "Si O O O O O O O O O Si O Si O O Si Si Si O O O O Si O O O O O Si O O Si O O O Si Si O O O O O O O O Si O Si O O Si Si Si O Si Si Si Si O O Si O O Si O O O Si O O Si O O O Hf Hf Hf O O Hf Hf O O O O Hf O O O Hf O O Hf O O O Hf O O Hf Hf Hf O Hf O O O O Hf O Hf O O O Hf Hf O O O O Hf O Hf O Hf O O O O Hf O O O O O O O Hf O O O O Hf Hf O Nb O O O O Zr O O Nb O O O Zr O Zr Zr O O O O O O Zr Zr", "tags": "1011111110001011000010010010010011111100010010001011111110001100110001112112111111112222111212121212212112212222211121222121221212221121112112221111111111111111111111111", "positions_angstrom": [[5.241, 6.512, 11.846], [1.604, 3.578, 8.422], [8.837, 1.808, 9.376], [8.239, 4.356, 10.664], [6.895, 6.583, 11.541], [7.97, 9.885, 9.798], [5.362, 0.706, 10.421], [4.449, 5.89, 10.573], [5.543, 8.921, 10.222], [5.848, 6.997, 8.784], [1.526, 3.075, 6.888], [8.261, 9.441, 5.157], [8.955, 2.853, 10.627], [1.726, 1.472, 6.823], [9.69, 6.515, 11.552], [0.64, 6.821, 10.825], [8.939, 3.014, 5.803], [4.393, 4.19, 6.83], [9.164, 0.213, 7.28], [5.529, 4.785, 5.772], [9.232, 0.624, 18.284], [5.599, 0.946, 5.986], [9.341, 0.075, 5.663], [1.758, 7.073, 11.948], [7.541, 5.536, 7.342], [2.897, 3.779, 6.225], [9.484, 0.327, 13.466], [0.413, 10.182, 5.401], [8.28, 0.438, 8.601], [10.464, 9.423, 16.408], [4.138, 5.215, 8.063], [7.196, 8.347, 5.79], [1.023, 5.525, 9.943], [6.964, 1.213, 14.189], [2.903, 9.793, 9.919], [8.049, 0.879, 12.987], [2.054, 8.705, 8.996], [2.891, 7.164, 14.224], [1.435, 9.415, 7.641], [3.192, 10.084, 5.753], [8.231, 4.339, 5.1], [0.04, 3.158, 10.631], [5.116, 2.912, 7.526], [6.744, 0.899, 8.316], [8.435, 6.728, 9.454], [7.1, 5.345, 5.782], [7.702, 2.66, 6.827], [7.386, 6.855, 8.285], [3.176, 7.527, 8.749], [7.171, 6.848, 5.102], [1.332, 3.939, 10.032], [4.366, 6.442, 9.05], [7.865, 3.566, 16.552], [5.27, 5.611, 13.186], [4.483, 10.048, 9.61], [8.282, 5.99, 10.887], [6.599, 10.073, 10.716], [1.708, 10.411, 6.384], [7.702, 8.119, 7.319], [9.097, 1.572, 5.012], [2.42, 3.336, 12.865], [6.683, 2.466, 16.837], [4.488, 10.1, 7.982], [6.295, 1.896, 7.124], [0.776, 8.105, 9.803], [4.135, 2.621, 16.606], [5.653, 8.899, 5.807], [4.717, 10.113, 6.373], [10.487, 3.394, 6.314], [1.395, 1.383, 15.486], [2.791, 7.991, 12.799], [2.197, 9.466, 13.054], [4.723, 5.96, 23.988], [1.127, 5.961, 20.323], [5.204, 6.136, 18.554], [6.162, 9.464, 22.461], [10.306, 2.324, 18.136], [6.406, 6.013, 20.325], [3.694, 9.424, 20.195], [7.91, 0.727, 19.858], [2.501, 7.695, 19.846], [6.44, 0.575, 18.532], [6.437, 7.768, 18.5], [5.271, 6.207, 16.49], [2.281, 5.962, 23.937], [0.911, 2.463, 22.456], [9.973, 9.462, 23.988], [5.047, 0.713, 22.17], [9.101, 7.739, 17.968], [5.265, 2.275, 18.394], [1.344, 0.817, 18.154], [10.296, 7.713, 22.173], [5.211, 9.435, 18.829], [5.048, 7.712, 22.175], [5.45, 8.15, 14.55], [10.297, 4.213, 22.172], [10.428, 9.467, 18.395], [2.281, 2.463, 23.929], [2.702, 9.393, 15.991], [8.827, 4.211, 23.565], [6.164, 2.462, 22.466], [7.543, 4.249, 19.772], [9.973, 5.962, 23.988], [7.884, 7.714, 19.872], [1.194, 9.548, 20.206], [5.047, 4.211, 22.174], [2.323, 0.71, 21.974], [8.923, 2.698, 19.594], [0.912, 5.963, 22.462], [2.281, 9.466, 23.935], [3.575, 4.21, 23.562], [7.532, 2.465, 23.944], [7.575, 4.208, 21.981], [3.55, 5.784, 19.671], [2.254, 4.15, 19.897], [9.375, 7.877, 15.826], [7.575, 0.718, 21.981], [1.146, 2.372, 20.334], [7.574, 7.712, 21.98], [4.722, 9.462, 23.985], [3.575, 0.711, 23.56], [3.597, 2.658, 19.627], [6.161, 5.961, 22.464], [8.114, 4.678, 17.751], [3.576, 7.711, 23.563], [7.532, 9.466, 23.935], [6.507, 9.44, 20.413], [2.325, 4.214, 21.976], [9.0, 9.388, 19.998], [8.826, 7.712, 23.564], [9.975, 2.461, 23.985], [10.296, 0.712, 22.17], [3.923, 0.564, 18.316], [7.834, 9.366, 15.572], [4.722, 2.46, 23.988], [5.756, 4.224, 18.635], [2.474, 6.164, 16.392], [2.513, 0.73, 19.876], [7.532, 5.963, 23.937], [5.299, 9.408, 16.72], [8.931, 5.906, 19.897], [2.324, 7.712, 21.979], [0.912, 9.462, 22.46], [8.827, 0.712, 23.564], [7.086, 4.146, 15.174], [1.302, 6.017, 14.965], [9.327, 2.866, 16.483], [4.607, 0.692, 14.971], [1.584, 1.936, 12.894], [1.099, 7.662, 18.429], [2.967, 0.778, 16.433], [8.057, 6.884, 14.663], [3.888, 3.13, 13.607], [6.151, 9.79, 15.119], [3.869, 7.819, 18.225], [10.33, 5.972, 16.325], [1.627, 4.521, 13.768], [0.95, 0.37, 13.858], [8.317, 2.109, 11.943], [10.365, 6.005, 18.437], [5.306, 2.565, 14.935], [7.158, 10.181, 12.229], [6.473, 2.43, 20.293], [0.311, 7.48, 14.401], [4.302, 7.838, 12.186], [0.879, 4.15, 18.355], [2.444, 3.718, 11.235], [3.789, 7.771, 16.042], [6.375, 6.064, 14.778]]}, "structure_after_r2SCAN": {"cell_angstrom": [10.5, 10.5, 29.0], "elements": "Si O O O O O O O O O Si O Si O O Si Si Si O O O O Si O O O O O Si O O Si O O O Si Si O O O O O O O O Si O Si O O Si Si Si O Si Si Si Si O O Si O O Si O O O Si O O Si O O O Hf Hf Hf O O Hf Hf O O O O Hf O O O Hf O O Hf O O O Hf O O Hf Hf Hf O Hf O O O O Hf O Hf O O O Hf Hf O O O O Hf O Hf O Hf O O O O Hf O O O O O O O Hf O O O O Hf Hf O Nb O O O O Zr O O Nb O O O Zr O Zr Zr O O O O O O Zr Zr", "tags": "1011111110001011000010010010010011111100010010001011111110001100110001112112111111112222111212121212212112212222211121222121221212221121112112221111111111111111111111111", "positions_angstrom": [[5.316, 6.363, 11.822], [1.604, 3.578, 8.422], [8.868, 1.797, 9.356], [8.311, 4.314, 10.659], [6.962, 6.504, 11.545], [7.975, 9.866, 9.775], [5.379, 0.686, 10.43], [4.508, 5.789, 10.539], [5.53, 8.901, 10.195], [5.848, 6.997, 8.784], [1.526, 3.075, 6.888], [8.261, 9.441, 5.157], [9.011, 2.81, 10.624], [1.726, 1.472, 6.823], [9.742, 6.498, 11.53], [0.689, 6.778, 10.799], [8.939, 3.014, 5.803], [4.393, 4.19, 6.83], [9.164, 0.213, 7.28], [5.529, 4.785, 5.772], [9.424, 0.297, 18.177], [5.599, 0.946, 5.986], [9.341, 0.075, 5.663], [1.863, 6.964, 11.872], [7.541, 5.536, 7.342], [2.897, 3.779, 6.225], [9.596, 0.168, 13.282], [0.413, 10.182, 5.401], [8.28, 0.438, 8.601], [10.625, 9.116, 16.305], [4.138, 5.215, 8.063], [7.196, 8.347, 5.79], [1.04, 5.47, 9.934], [7.135, 1.025, 14.161], [2.899, 9.803, 9.913], [8.15, 0.748, 12.905], [2.063, 8.702, 8.996], [3.027, 6.942, 14.137], [1.435, 9.415, 7.641], [3.192, 10.084, 5.753], [8.231, 4.339, 5.1], [0.098, 3.102, 10.657], [5.116, 2.912, 7.526], [6.744, 0.899, 8.316], [8.449, 6.702, 9.442], [7.1, 5.345, 5.782], [7.702, 2.66, 6.827], [7.386, 6.855, 8.285], [3.19, 7.52, 8.783], [7.171, 6.848, 5.102], [1.373, 3.891, 10.028], [4.377, 6.426, 9.058], [8.033, 3.251, 16.408], [5.344, 5.377, 13.096], [4.482, 10.048, 9.608], [8.348, 5.946, 10.869], [6.599, 10.03, 10.686], [1.708, 10.411, 6.384], [7.702, 8.119, 7.319], [9.097, 1.572, 5.012], [2.592, 3.137, 12.73], [6.842, 2.176, 16.724], [4.488, 10.1, 7.982], [6.295, 1.896, 7.124], [0.792, 8.085, 9.806], [4.284, 2.311, 16.494], [5.653, 8.899, 5.807], [4.717, 10.113, 6.373], [10.487, 3.394, 6.314], [1.564, 1.109, 15.324], [2.905, 7.822, 12.756], [2.357, 9.308, 13.015], [4.906, 5.623, 23.845], [1.297, 5.624, 20.181], [5.388, 5.799, 18.417], [6.345, 9.126, 22.319], [10.483, 2.0, 17.997], [6.581, 5.69, 20.185], [3.868, 9.091, 20.057], [8.086, 0.401, 19.724], [2.681, 7.357, 19.702], [6.628, 0.246, 18.395], [6.617, 7.436, 18.358], [5.471, 5.888, 16.359], [2.464, 5.625, 23.794], [1.094, 2.125, 22.314], [10.157, 9.125, 23.845], [5.23, 0.376, 22.028], [9.277, 7.415, 17.854], [5.442, 1.946, 18.267], [1.537, 0.52, 17.999], [10.479, 7.375, 22.031], [5.39, 9.106, 18.691], [5.231, 7.374, 22.032], [5.652, 7.857, 14.428], [10.48, 3.876, 22.029], [10.591, 9.124, 18.281], [2.464, 2.125, 23.787], [2.894, 9.072, 15.98], [9.011, 3.873, 23.422], [6.348, 2.125, 22.324], [7.721, 3.922, 19.637], [10.157, 5.624, 23.845], [8.057, 7.382, 19.735], [1.37, 9.225, 20.058], [5.23, 3.874, 22.031], [2.506, 0.372, 21.832], [9.09, 2.376, 19.446], [1.096, 5.626, 22.319], [2.464, 9.128, 23.792], [3.758, 3.872, 23.42], [7.715, 2.128, 23.801], [7.758, 3.87, 21.838], [3.716, 5.438, 19.515], [2.425, 3.817, 19.756], [9.548, 7.582, 15.696], [7.758, 0.38, 21.838], [1.313, 2.036, 20.191], [7.757, 7.374, 21.837], [4.905, 9.124, 23.843], [3.758, 0.373, 23.417], [3.764, 2.33, 19.495], [6.345, 5.624, 22.321], [8.291, 4.36, 17.613], [3.759, 7.373, 23.421], [7.715, 9.128, 23.792], [6.681, 9.106, 20.271], [2.508, 3.876, 21.833], [9.172, 9.057, 19.882], [9.01, 7.374, 23.421], [10.159, 2.123, 23.842], [10.479, 0.374, 22.027], [4.109, 0.239, 18.186], [8.039, 9.093, 15.367], [4.906, 2.122, 23.846], [5.929, 3.892, 18.52], [2.676, 5.865, 16.281], [2.69, 0.403, 19.732], [7.715, 5.626, 23.794], [5.512, 9.088, 16.59], [9.104, 5.571, 19.766], [2.508, 7.374, 21.837], [1.095, 9.125, 22.317], [9.011, 0.374, 23.422], [7.26, 3.843, 15.036], [1.482, 5.746, 14.871], [9.486, 2.527, 16.345], [4.77, 0.395, 14.853], [1.742, 1.749, 12.689], [1.279, 7.327, 18.298], [3.107, 0.475, 16.319], [8.233, 6.573, 14.542], [4.052, 2.868, 13.456], [6.337, 9.508, 14.987], [4.062, 7.48, 18.106], [10.52, 5.671, 16.209], [1.797, 4.272, 13.662], [1.068, 0.219, 13.657], [8.359, 2.028, 11.912], [10.538, 5.675, 18.312], [5.444, 2.279, 14.818], [7.196, 10.073, 12.186], [6.649, 2.093, 20.156], [0.476, 7.203, 14.294], [4.415, 7.706, 12.155], [1.044, 3.819, 18.22], [2.562, 3.622, 11.133], [3.992, 7.467, 15.933], [6.551, 5.762, 14.64]]}, "run_times": ["melt and quench of 2 cells with the learned potential PET-MAD, 64 runs (169 atoms): 2,537 to 5,374 s each on 4 vCPUs (AMD EPYC, Intel Xeon).", "r²SCAN relaxation, 128 runs (169 atoms): 93 to 1,081 s each on 16 vCPUs (AMD EPYC, Intel Xeon).", "HSE06 single point, 4 runs (169 atoms): 486 to 819 s each on 16 vCPUs (AMD EPYC, Intel Xeon)."]}